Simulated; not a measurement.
{"formula": "CoGe2", "space_group": "C2/m", "property": "Bader charges", "method": {"name": "r²SCAN, with Bader's analysis of the density", "program": "our DFT code", "known_error": "In our tests on over 100 crystals, our DFT code's and VASP's mean charges of an element differed by 0.01 e in the median, and by about 0.3 e at most, in perchlorates, where our DFT code's match a calculation with all the electrons."}, "notes": ["A Bader charge is not an oxidation state: in a salt it's usually smaller, and in an alloy it also counts how the atoms share the space.", "Our own script averages the atoms' charges, and gives any maximum of the density on a bond between two like atoms of a non-metal or metalloid to those atoms.", "Electrons between the atoms, as in an electride, count as an atom's unless the density has a maximum there.", "The remaining notes are on the crystal's structure and ground state.", "r²SCAN puts the magnetic metals Cr, Fe and Co too low in energy beside many of their compounds, so one that has been made can seem unstable, most of all where that element is among its competing phases."], "caution": "The crystal's structure or ground state is in some doubt; see the notes after the results.", "values": {"mean_charges_e": {"Co": -0.26, "Ge": 0.13}, "mean_basin_volumes_Å3": {"Co": 11.9, "Ge": 15.4}}, "structure": {"cell": {"a": 8.32, "b": 3.394, "c": 7.014, "beta": 120.23}, "sites": [["Co", "4i", 0.1515, 0, 0.1915], ["Ge", "4i", 0.165, 0, 0.5588], ["Ge", "4i", 0.4041, 0, 0.1072]], "relaxed_in": "r²SCAN", "starting_structure": "a calculated one from the Alexandria database"}, "ground_state": {"method": "r²SCAN", "program": "our DFT code", "energy_above_hull_meV_per_atom": 115, "magnetic_order": "none"}, "notes_on_the_results": {"notes": ["The remaining notes are on the crystal's structure and ground state.", "Another structure of this formula, one from the Materials Project in space group Cmce, lies 55 meV per atom below the crystal."]}, "run_times": {"this_property": ["Our DFT code, r²SCAN single point with Bader charges (6 atoms, 1,080 k-points): 33 s on 4 vCPUs (AMD EPYC)."]}}